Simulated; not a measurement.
{"formula": "Sr2YCu2AlO7", "space_group": "Ima2", "property": "magnetic ground state among collinear orders", "method": {"name": "r²SCAN+U (U = 3 eV on Cu)", "program": "dft", "known_error": "It can choose the wrong order, or give one to a crystal that really has none, and on three antiferromagnets of divalent Cu in our tests, r²SCAN with a U made the strongest coupling 1.3 to 1.9 times the measured one. Its competing phases and elements may have used one too. Put on one zero, their energies agreed within 0.13 meV per atom in nine of ten, but about one magnetic run in fifty ended in another state."}, "notes": ["The moments are spins alone, and a site's is that within a sphere whose radius is about 0.4 of its atom's shortest bond.", "In our tests on ten oxides and oxychlorides of divalent Cu, the gap in r²SCAN with a U missed measured ones by 0.4 eV on average, and was from 1.0 too narrow to 0.4 too wide."], "caution": "Some of these results are doubtful; see the notes after them.", "values": {"magnetic_order": "antiferromagnetic", "kind_of_order_is_decided_in_this_method": true, "net_moment_μB_per_formula_unit": 0.0, "site_moments_μB": {"Cu": [0.6, -0.6]}, "list_of_orders": [{"order": "spins opposed in all of the Cu–Cu pairs at 3.41 Å, all at 3.85 Å, none at 5.38 Å and all at 7.82 Å", "energy_meV_per_magnetic_atom": -166}, {"order": "the ground state's order (spins opposed in all of the Cu–Cu pairs at 3.41 Å, all at 3.85 Å, none at 5.38 Å and none at 7.82 Å)", "energy_meV_per_magnetic_atom": -166}, {"order": "spins opposed in none of the Cu–Cu pairs at 3.41 Å, all at 3.85 Å, none at 5.38 Å and all at 7.82 Å", "energy_meV_per_magnetic_atom": -162}, {"order": "spins opposed in none of the Cu–Cu pairs at 3.41 Å, all at 3.85 Å, none at 5.38 Å and none at 7.82 Å", "energy_meV_per_magnetic_atom": -162}, {"order": "parallel spins", "energy_meV_per_magnetic_atom": 0}]}, "structure": {"cell": {"a": 22.457, "b": 5.501, "c": 5.376}, "sites": [["Sr", "8c", 0.1527, 0.0174, 0], ["Y", "4a", 0, 0, 0.0026], ["Cu", "8c", 0.0745, -0.0005, 0.5037], ["Al", "4b", 0.25, 0.5743, 0.9675], ["O", "4b", 0.25, 0.6495, 0.6431], ["O", "8c", 0.0625, 0.2432, 0.2474], ["O", "8c", 0.066, 0.7436, 0.2603], ["O", "8c", 0.1799, 0.0524, 0.5245]], "relaxed_in": "r²SCAN+U (U = 3 eV on Cu)", "starting_structure": "a calculated one from the Materials Project"}, "ground_state": {"method": "r²SCAN+U", "program": "dft", "energy_above_hull_meV_per_atom": 6}, "notes_on_the_results": {"notes": ["By their coarse meshes of k-points, the list's energies can be several meV off.", "Spins are opposed in all of the Cu–Cu pairs at 3.34 Å and in all at 3.85 Å. The pairs that O bridges at over 140° are Cu–O–Cu at 3.85 Å (164 to 168°), all opposed.", "This is the lowest state found from 14 collinear starts. The list's distances and energies, per Cu, are from rougher runs with fewer k-points, on the structure relaxed from parallel spins. With the two compared states relaxed and with the full k-points, this state lies 170 meV per Cu below parallel spins. The list leaves out further states, from −106 up. In the list, the state at 0 is a metal.", "The electrons with a U may settle in several states, and this is the lowest that a search found in this cell."]}}